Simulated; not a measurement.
{"material": "amorphous Si₆₄Al₂₇Ti₉ oxide", "nominal_atomic_percent": {"Al": 9.42, "O": 65.1, "Si": 22.34, "Ti": 3.14}, "how_its_cells_were_made": "The learned potential PET-MAD-S 1.6 cooled 6 melts of about 102 atoms (starting temperature 4100 to 4400 K) at 90 to 97 K/ps, with its pressure corrected to DFT's, to 45% of their starting temperature, and then to 300 K in a few ps. VASP, in r²SCAN+rVV10 without spin, then relaxed each glass's atoms and volume at 0 K. Springs kept the hot anions from pairing. So fast a quench leaves more disorder than a real glass has, and the composition may really crystallise or unmix.", "cell": "Number 2 of 6. One cell's values scatter about the glass's.", "atoms_in_the_cell": {"Al": 10, "O": 67, "Si": 23, "Ti": 3}, "structure": {"method": "A learned potential's quench, last relaxed in r²SCAN+rVV10 by our DFT code.", "cubic_cell_side_angstrom": 11.429, "positions_angstrom": {"Al": [[3.4, 2.47, 8.03], [3.12, 3.21, 5.15], [6.64, 1.98, 7.39], [3.8, 9.39, 9.56], [0.76, 3.59, 1.76], [9.14, 2.74, 8.09], [1.31, 0.97, 6.55], [8.28, 0.88, 5.49], [5.71, 5.19, 0.13], [9.73, 2.45, 1.59]], "O": [[2.26, 2.94, 1.23], [1.78, 9.63, 1.12], [7.73, 5.58, 4.27], [10.83, 6.91, 8.76], [8.2, 10.65, 5.15], [8.51, 8.14, 4.58], [0.6, 4.17, 9.48], [0.56, 5.24, 2.02], [6.32, 3.1, 3.51], [3.25, 4.29, 8.31], [9.46, 9.99, 0.13], [6.56, 0.52, 11.28], [5.1, 10.47, 10.25], [10.63, 3.97, 4.79], [8.65, 3.73, 1.96], [2.38, 10.34, 9.75], [4.11, 8.0, 10.53], [5.76, 5.46, 7.81], [1.49, 1.04, 10.97], [9.19, 1.8, 4.34], [5.91, 0.49, 3.33], [3.34, 1.29, 9.19], [5.09, 10.28, 1.54], [5.03, 2.94, 7.41], [9.77, 2.65, 9.68], [1.16, 8.61, 7.9], [2.0, 0.55, 2.13], [4.09, 5.41, 11.19], [7.45, 3.46, 8.14], [10.29, 9.49, 9.05], [9.93, 6.42, 3.22], [2.6, 6.57, 7.05], [8.85, 7.75, 10.3], [3.83, 8.85, 7.92], [8.28, 5.96, 8.5], [9.85, 5.22, 10.49], [7.74, 10.13, 9.59], [4.13, 2.05, 4.45], [0.98, 6.74, 4.13], [6.3, 5.35, 1.69], [0.06, 7.81, 1.78], [2.43, 2.4, 6.59], [9.11, 0.91, 1.3], [2.29, 7.08, 0.72], [0.7, 5.2, 6.59], [6.68, 4.82, 10.24], [6.38, 9.35, 3.68], [3.95, 10.22, 3.98], [9.77, 6.21, 5.84], [11.14, 2.5, 2.79], [11.05, 10.83, 2.06], [3.99, 1.03, 0.49], [10.96, 3.23, 0.43], [1.38, 9.97, 3.74], [8.48, 1.45, 7.14], [6.55, 1.56, 5.61], [1.99, 4.27, 4.35], [2.32, 11.14, 5.93], [8.65, 10.0, 2.61], [0.55, 8.34, 10.61], [2.6, 8.58, 5.58], [3.96, 4.71, 5.8], [0.98, 0.73, 8.26], [10.02, 3.98, 7.35], [6.3, 0.74, 8.56], [2.2, 6.42, 9.65], [0.17, 1.53, 5.37]], "Si": [[7.97, 9.56, 4.02], [5.11, 11.33, 0.33], [4.56, 4.55, 7.28], [9.53, 10.81, 1.53], [10.56, 4.83, 6.14], [9.44, 6.45, 9.53], [1.98, 0.44, 9.51], [0.07, 8.41, 9.06], [10.67, 3.8, 10.35], [5.68, 1.82, 4.21], [9.07, 9.37, 10.15], [2.43, 1.41, 0.82], [1.18, 10.6, 2.27], [5.3, 10.42, 3.16], [6.58, 11.23, 9.79], [7.05, 4.95, 8.7], [2.58, 8.22, 7.16], [8.95, 6.61, 4.49], [1.15, 8.22, 0.67], [0.03, 6.52, 2.77], [3.24, 6.73, 10.9], [2.57, 10.03, 4.82], [10.68, 2.39, 4.39]], "Ti": [[7.32, 4.46, 2.86], [1.58, 5.31, 8.45], [1.98, 5.81, 5.26]]}}, "density": {"method": "The volume that VASP's r²SCAN+rVV10 gave after the learned potential's quench.", "known_error": "It was 4% from the measured density (root mean square) in 45 oxide glasses and dense films.", "g_per_cm3": 2.37}, "thermal_conductivity": {"method": "Calculated by the harmonic theory of Allen and Feldman, in r²SCAN+rVV10 without spin, by our plane-wave PAW DFT code. That relaxed the cell's atoms again at its volume, to 0.003 eV/Å, and found its force constants by perturbation theory, at 500 eV and Γ. They were interpolated to 4×4×4 wavevectors, with the long-ranged forces of the Born charges. A mode's diffusivity sums its couplings to the others by the heat flux, and we gave that sum's delta function a Gaussian's standard deviation of 1.4 meV, which is four spacings of the lower half of the modes. The modes have Bose–Einstein statistics, and the structure is frozen at every temperature. Anharmonicity, the long free paths of sound waves, any electrons' heat and a film's interfaces are left out.", "known_error": "It usually reads low, and it failed its check on films. For about 55 bulk oxide glasses at room temperature, it gave a median 0.8 of the measured value, and 0.65 to 1.1 for eight in ten. About a quarter of those were measured as diffusivities, which we multiplied by our own heat capacities. For 19 oxide and nitride films the median was 0.8 too, but that range was 0.5 to 1.6, and it predicted the changes between one laboratory's films no better than assuming none. In–Zn and In–Ga–Zn oxides read 0.45 to 0.75, and no oxide of Hf or Zr could be checked. Other temperatures are nearly unchecked, and the cold values can be much lower still, as Si₃N₄'s was at 100 K.", "at_300_k_w_per_m_k": 0.911, "along_x_y_and_z_at_300_k_w_per_m_k": [0.937, 0.867, 0.929], "by_temperature_w_per_m_k": {"100 K": 0.455, "150 K": 0.633, "200 K": 0.757, "250 K": 0.845, "300 K": 0.911, "400 K": 1.0, "500 K": 1.06, "600 K": 1.09}}, "dielectric_response": {"method": "Perturbation theory in r²SCAN+rVV10 by our DFT code, on a shifted 2×2×2 mesh, with the ions' part from the harmonic modes at Γ. One soft mode can dominate that part in a cell.", "known_error": "These weren't themselves checked against measurements. In 356 oxide cells both constants were a median 2% above those of a method in VASP, whose static constant erred by about 25% against measured oxides. That one was 1.6 to 1.8 times too high for five of nine films with much La or Zr, and only 0.4 to 0.6 of the four highest measured constants, those of Nb₂O₅, SrTa₂O₆, LaLuO₃ and a bismuth borate.", "electronic_dielectric_constant": 2.36, "static_dielectric_constant": 4.75, "mean_born_charges_e": {"Al": 2.66, "O": -1.68, "Si": 3.24, "Ti": 3.7}}, "run_times": ["r²SCAN+rVV10 relaxation, perturbation theory with a field and Allen–Feldman sums in our DFT code (103 atoms): 463 s on 16 vCPUs (AMD EPYC)."]}